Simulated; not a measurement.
{"formula": "SrCaF4", "space_group": "R-3m", "property": "large polarons", "method": {"name": "r²SCAN, by Fröhlich's model and Feynman's solution of it, from the band masses, the Born charges and the vibrations at Γ", "program": "dft", "known_error": "In our tests on six simple semiconductors and halides, the electrons' coupling lay within 20% of the value that follows from measurements in five (listed by Devreese, arXiv:cond-mat/0004497) and was half of it in CuCl (whose measured phonon we took from memory), and holes, edges of d or f bands and compounds of Pb, Bi or Po weren't tested."}, "notes": ["Masses are in electron masses, at the polar phonons' energy from each band edge, and α is the Fröhlich coupling. The model leaves out short-range forces, which can trap a carrier whatever its α.", "Here k is in the reciprocal vectors of the cell that is given.", "The remaining notes are on the crystal's structure and ground state.", "The gap of a halide in r²SCAN is typically 25 to 35% too narrow, by our tests."], "caution": "Some of these results are doubtful; see the notes after them.", "values": {"electron_frohlich_coupling": 3.84, "electron_polaron_binding_meV": 212, "electron_polaron_mass_m_e": 1.3, "hole_frohlich_coupling": 9.82, "hole_polaron_binding_meV": null, "hole_polaron_mass_m_e": null, "mean_longitudinal_polar_phonon_meV": 52}, "structure": {"cell": {"a": 3.979, "c": 19.408}, "sites": [["Sr", "3a", 0, 0, 0], ["Ca", "3b", 0, 0, 0.5], ["F", "6c", 0, 0, 0.1292], ["F", "6c", 0, 0, 0.3794]], "relaxed_in": "r²SCAN", "starting_structure": "a calculated one from the Alexandria database"}, "ground_state": {"method": "r²SCAN", "program": "dft", "energy_above_hull_meV_per_atom": 15, "magnetic_order": "none"}, "notes_on_the_results": {"notes": ["ε∞ is 2.18 and ε₀ is 7.33, and 1/ε∞ − 1/ε₀, as a mean over directions, is 0.322. The longitudinal polar modes that screen most lie at about 54 meV.", "Electrons, at Γ: the conductivity mass is 0.54, and α uses ⟨√m⟩² = 0.54. Summed over the polar modes, α is 3.84, and with a mean phonon of 52 meV the length √(ħ/2mω) is 11.6 Å. The polaron is bound by 212 meV, and its mass is 1.3.", "Holes, at the zone-boundary point k = (0, 0.5, 1): the conductivity mass is 2.9, and α uses ⟨√m⟩² = 3.6. Summed over the polar modes, α is 9.82, and with a mean phonon of 52 meV the length √(ħ/2mω) is 4.5 Å. The polaron is bound by 686 meV, and its mass is 990. With the band's anisotropy, the coupling is taken to add to the polaron's mass as α = 12.53 would in a round band. By direction and band, the masses run from about 1.3 to 7.9 or more, so one mass stands for them only roughly. The polaron's binding and mass count as no value, since so strongly coupled a carrier may well trap itself and hop, which a large polaron's model doesn't describe. Another valley at a point near k = (0.24, 0, 1.11), 0.14 eV further from the gap, is left out."]}, "run_times": {"this_property": ["r²SCAN DFPT Γ-point phonons, permittivity and Born charges with their ground state (6 atoms, 108 k-points, further k-points of its own for the field's response): 30 s on 4 vCPUs (Intel Xeon).", "r²SCAN single point with band energies, 5 runs (6 atoms, 108 k-points): from 6 s (bands at 11 k-points) to 13 s (bands at 98 k-points) on 4 vCPUs (Intel Xeon), summing to 50 s.", "Together these used 5.3 vCPU-minutes."]}}